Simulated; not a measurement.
{"title": "HF breaking the Si–Si back bond of (*Si)₃SiH, on Si(111), with one H on each top Si atom", "sort": "cleavage of a back bond", "process": "chemical etching, by neutral molecules or atoms in a vacuum, with no ions, light or solvent", "equation": "(*Si)₃SiH + HF(g) → (*Si)₂SiHF + *SiH", "notation": "A star marks an atom that is bound to the rest of the solid, a dot a dangling bond, and (g) one molecule or atom in the gas.", "surface": "Si(111), with one H on each top Si atom.", "molecules": ["HF, hydrogen fluoride"], "series": [{"series": "A molecule breaks one of a surface atom's bonds (the proton's relay: none; the surface: Si(111), with one H on each top Si atom; the site: 1; the bond: to *Si (a back bond); the atom's end groups: H; the atom's bonds to the solid: 3)", "what_changes": "the etchant", "here": "HF"}, {"series": "A molecule breaks one of a surface atom's bonds (the etchant: HF; the surface: Si(111), with one H on each top Si atom; the site: 1; the bond: to *Si (a back bond); the atom's end groups: H; the atom's bonds to the solid: 3)", "what_changes": "the proton's relay", "here": "none"}, {"series": "A molecule breaks one of a surface atom's bonds (the etchant: HF; the proton's relay: none; the surface: Si(111), with one H on each top Si atom; the site: 1; the bond: to *Si (a back bond); the atom's bonds to the solid: 3)", "what_changes": "the atom's end groups", "here": "H"}, {"series": "A molecule breaks one of a surface atom's bonds (the etchant: HF; the proton's relay: none; the atom's end groups: H; the atom's bonds to the solid: 3; the kind of bond: one to the solid)", "what_changes": "the surface and its site, and where an atom has unlike bonds the one that breaks", "here": "Si(111), with one H on each top Si atom; site 1; (*Si)₃SiH; bond to *Si (a back bond)"}], "method": {"slab": "The slab was cut from the bulk crystal, with 3 bilayers and an H-capped back. The lowest bilayer and its H are held. For this record DFT relaxed all but the 27 held atoms of the slab's 72 (Si₅₄H₁₈), in a periodic cell of 11.53 by 11.53 Å at 120° (1.15 nm²) that is 25 Å high.", "dft": "Plane-wave PAW DFT, with a cutoff of 570 eV (around which the plane waves fade out), a 2×2 mesh of k-points shifted from Γ by 0.5 and 0.5 of a step, Gaussian smearing of 0.01 eV and a dipole correction. Each gas is one molecule in a box, at the same cutoff. Structures were converged on r²SCAN+rVV10's own forces, to 0.03 eV/Å unless a doubt says otherwise, by our optimiser, in which a learned potential only chooses the next point. Each energy is then a single point with a search for lower electronic states, magnetic ones included. The values in HSE06-D3(BJ), rev-vdW-DF2, RPBE and ωB97M-V are such single points on r²SCAN+rVV10's structures, and not those methods' own minima or saddles. RPBE has no dispersion term, so can put a state that dispersion binds, as it does a large adsorbed molecule, far too high. The values on a finer k-mesh are single points on the same structures.", "search": "Paths were searched with the potential PET-MAD (PET-MAD-S 1.6, learned from r²SCAN without spin), with D3(BJ) added. From 3 choices of reacting atoms it relaxed 102 poses with the bonds half made, tried to climb from 8 of them to saddles, and drove the bonds from 10 other starts, and found 14 paths, repeats included. 4 of the lowest paths were then tried in DFT. The record gives one that runs downhill from the gas if there is one, and otherwise the lowest, preferring those without side reactions. Each saddle has a negative curvature in DFT, and was followed down on both sides. A lower path, or another reaction altogether, may exist. Any barrier between the gas and the path's start wasn't searched for in DFT. Beside those counts, a second search from 27 new starts, with another learned potential, offered DFT one further path.", "clusters": "A value “on a cluster” is the slab's in ωB97M-V, plus the named method's less ωB97M-V's on H17FSi7, which is cut from each structure around the reacting atoms, with H on its 13 cut bonds. A gas is its own cluster. Those runs are the DFT code's, all-electron and scalar-relativistic, with the functionals in x2c-TZVPPall with added diffuse functions, and with no counterpoise correction. CCSD(T) is on restricted Hartree–Fock orbitals, with a frozen core and frozen natural orbitals, in x2c-TZVPPall, and MP2 adds the step to x2c-QZVPPall with diffuse functions, without extrapolating. Whatever the cluster leaves out, such as most of a molecule's binding by dispersion, stays the hybrid's. As a test of the cut, the change from r²SCAN+rVV10 to ωB97M-V in the barrier differs by 0.02 eV between cluster and slab, or 1% of that value. The lowest product has a cluster of its own, around its reacting atoms and any other changed bonds, which is cut from the surface before the step too. No test of that cut is given.", "zero_point_terms": "They are harmonic, from the vibrations of 12 atoms at and around the reacting bonds, with all the others held.", "warnings": "The optimiser's points go through the program's interface for dynamics, which can warn of a trajectory's energy whenever the search jumps to an unrelated structure. A real change of electronic state at a given structure shows against its single point, and is then listed as a doubt."}, "known_errors": ["Where 17 saddles from the same search were set against experiments, mostly for small molecules on silicon and metals, r²SCAN+rVV10's energy from the gas was off by 0.38 eV on average (70% of their mean size), and too low in 16. Against seven measured activation energies of eliminations from silanes, halodisilanes and germanes in the gas, r²SCAN+rVV10 with zero-point terms was off by 0.18 eV on average (8%), and missed our mark on the changes between like reactions (0.28 eV off, or about 100% of their mean size). On those molecules ωB97M-V (7%) and CCSD(T) (5%) met our marks. The highest step of one atom's removal didn't predict the measured activation energies of eight whole etches of Si and SiO₂, and missed our mark. Three of those, all by halogens or their atoms, had a stage for which no path to a stable product was found, and the other five were off by 0.8 eV on average (about 80%).", "In a random 44 steps with a whole barrier, a harder search from another seed moved that by a mean 0.04 eV (3%), and lowered no highest saddle by over 0.05 eV, but in two it found only a barrier 0.3 or 0.5 eV (5 or 48%) higher. Of eight with a partial or stray path, it lowered one by 1.05 eV (75% of those barriers' mean). Of 11 with no barrier, it gave a saddle in one. ", "Energies are electronic ones, extrapolated to no smearing, with no zero-point, thermal or entropy terms and no spin–orbit coupling. They hold for this slab and coverage, and the slab's size wasn't varied for this case."], "reacting_bonds": {"mechanism_searched": "The reacting Si atom gains F, and the Si atom from which it parts gains H.", "site_and_mechanism": "directly", "bonds_to_form": ["Si46–F73", "Si45–H74"], "bonds_to_break": ["F73–H74", "Si46–Si45"]}, "outcome": "One saddle was found on the path.", "values": [{"quantity": "barrier", "definition": "The energy of the saddle less that of the path's start.", "eV": {"r²SCAN+rVV10": 1.81, "CCSD(T) on a cluster": 2.21, "HSE06-D3(BJ)": 2.02, "rev-vdW-DF2": 1.76, "RPBE": 1.95, "ωB97M-V": 2.06, "r²SCAN+rVV10 on a finer k-mesh": 1.82}, "agreement": "The slab's 4 methods with dispersion span 0.30 eV, or 17% of r²SCAN+rVV10's value.", "zero_point_term_to_add_eV": {"r²SCAN+rVV10": -0.12}}, {"quantity": "saddle's energy from the gas", "definition": "The energy of the saddle less that of the reactants apart. It's negative where the saddle lies below the gas's level.", "eV": {"r²SCAN+rVV10": 1.67, "CCSD(T) on a cluster": 2.12, "HSE06-D3(BJ)": 1.88, "rev-vdW-DF2": 1.63, "RPBE": 1.98, "ωB97M-V": 1.95, "r²SCAN+rVV10 on a finer k-mesh": 1.68}, "agreement": "The slab's 4 methods with dispersion agree on the sign, and span 0.32 eV, or 19% of r²SCAN+rVV10's value. RPBE, without dispersion, has the same sign as r²SCAN+rVV10.", "zero_point_term_to_add_eV": {"r²SCAN+rVV10": -0.07}}, {"quantity": "reverse barrier", "definition": "The energy of the saddle less that of the path's end.", "eV": {"r²SCAN+rVV10": 1.99, "CCSD(T) on a cluster": 2.32, "HSE06-D3(BJ)": 2.01, "rev-vdW-DF2": 1.87, "RPBE": 1.81, "ωB97M-V": 2.28, "r²SCAN+rVV10 on a finer k-mesh": 2.0}, "agreement": "The slab's 4 methods with dispersion span 0.41 eV, or 21% of r²SCAN+rVV10's value.", "zero_point_term_to_add_eV": {"r²SCAN+rVV10": -0.11}}, {"quantity": "adsorption energy", "definition": "The energy of the path's start less that of the reactants apart. It's negative where the gas binds, before it reacts. Only places near the reacting sites were searched.", "eV": {"r²SCAN+rVV10": -0.14, "CCSD(T) on a cluster": -0.1, "HSE06-D3(BJ)": -0.13, "rev-vdW-DF2": -0.13, "RPBE": 0.02, "ωB97M-V": -0.11, "r²SCAN+rVV10 on a finer k-mesh": -0.14}, "agreement": "The slab's 4 methods with dispersion agree on the sign, and span 0.03 eV, or 21% of r²SCAN+rVV10's value.", "zero_point_term_to_add_eV": {"r²SCAN+rVV10": 0.04}}, {"quantity": "reaction energy", "definition": "The energy of the path's end less that of the reactants apart. It's negative where the step releases energy. The product is the minimum in which this path ends, and may not be the lowest.", "eV": {"r²SCAN+rVV10": -0.32, "CCSD(T) on a cluster": -0.2, "HSE06-D3(BJ)": -0.13, "rev-vdW-DF2": -0.24, "RPBE": 0.17, "ωB97M-V": -0.33, "r²SCAN+rVV10 on a finer k-mesh": -0.32}, "agreement": "The slab's 4 methods with dispersion agree on the sign, and span 0.20 eV, or 62% of r²SCAN+rVV10's value. RPBE, without dispersion, has the opposite sign to r²SCAN+rVV10.", "zero_point_term_to_add_eV": {"r²SCAN+rVV10": 0.04}}, {"quantity": "reaction energy to the lowest product found", "definition": "The same equation's energy, to the lowest product found, which was built from another form of it by exchanging the places of unlike groups on one or two atoms, and relaxed by DFT. No path to that product was calculated. This case's series take this value. Its route or site: directly. In it Si45 is bonded to H74, Si30, Si48 and Si54; Si46 is bonded to H64, F73, Si43 and Si37; F73 is bonded to Si46; H74 is bonded to Si45.", "eV": {"r²SCAN+rVV10": -0.43, "CCSD(T) on a cluster": -0.31, "HSE06-D3(BJ)": -0.24, "rev-vdW-DF2": -0.35, "RPBE": 0.07, "ωB97M-V": -0.45, "r²SCAN+rVV10 on a finer k-mesh": -0.43}, "agreement": "The slab's 4 methods with dispersion agree on the sign, and span 0.21 eV, or 49% of r²SCAN+rVV10's value. RPBE, without dispersion, has the opposite sign to r²SCAN+rVV10."}], "rate_constants": {"about": "log₁₀ of rates in s⁻¹ over one saddle at one site, by harmonic transition-state theory. Each takes its method's energies, and r²SCAN+rVV10's quantum vibrations of the atoms that the zero-point terms cover, with those under 50 cm⁻¹ raised to that. The spread is that of the methods with dispersion. It isn't the whole error, since tunnelling, other paths, anharmonic motion and the other atoms' entropy are left out. None is given where a barrier is too low for the theory, or from a molecule that the method binds by under 3kT. They haven't been checked against measurements, and aren't rates of growth or etching.", "tables": [{"of": "From the gas over the saddle. It's for a free site and an ideal gas at 1 Torr, and holds while adsorbed molecules mostly desorb again. None is given where they would mostly fill the site.", "rates": [{"celsius": 25, "log10_per_second": {"r²SCAN+rVV10": -23.6, "CCSD(T) on a cluster": -31.2, "HSE06-D3(BJ)": -27.2, "rev-vdW-DF2": -22.9, "RPBE": -28.8, "ωB97M-V": -28.3}, "spread_in_decades": 8.3}, {"celsius": 250, "log10_per_second": {"r²SCAN+rVV10": -12.1, "CCSD(T) on a cluster": -16.4, "HSE06-D3(BJ)": -14.1, "rev-vdW-DF2": -11.7, "RPBE": -15.0, "ωB97M-V": -14.8}, "spread_in_decades": 4.7}, {"celsius": 600, "log10_per_second": {"r²SCAN+rVV10": -5.8, "CCSD(T) on a cluster": -8.4, "HSE06-D3(BJ)": -7.1, "rev-vdW-DF2": -5.6, "RPBE": -7.6, "ωB97M-V": -7.4}, "spread_in_decades": 2.8}]}, {"of": "From the path's start over the saddle. The molecule can desorb instead, so this doesn't rank gases by how readily they react.", "rates": [{"celsius": 25, "log10_per_second": {"r²SCAN+rVV10": -16.8, "CCSD(T) on a cluster": null, "HSE06-D3(BJ)": -20.3, "rev-vdW-DF2": -15.9, "RPBE": null, "ωB97M-V": null}}]}, {"of": "Backwards from the path's end over the saddle.", "rates": [{"celsius": 25, "log10_per_second": {"r²SCAN+rVV10": -18.9, "CCSD(T) on a cluster": -24.4, "HSE06-D3(BJ)": -19.3, "rev-vdW-DF2": -16.8, "RPBE": -15.8, "ωB97M-V": -23.8}, "spread_in_decades": 7.6}, {"celsius": 250, "log10_per_second": {"r²SCAN+rVV10": -5.0, "CCSD(T) on a cluster": -8.1, "HSE06-D3(BJ)": -5.2, "rev-vdW-DF2": -3.8, "RPBE": -3.2, "ωB97M-V": -7.8}, "spread_in_decades": 4.3}, {"celsius": 600, "log10_per_second": {"r²SCAN+rVV10": 2.5, "CCSD(T) on a cluster": 0.6, "HSE06-D3(BJ)": 2.3, "rev-vdW-DF2": 3.2, "RPBE": 3.5, "ωB97M-V": 0.8}, "spread_in_decades": 2.6}]}]}, "states": {"about": "All of these are r²SCAN+rVV10's, unless a key names another method. An atom's number is its place in the cell, and a bonded neighbour is any atom within about 1.3 times the sum of the covalent radii, which at a saddle can be a mere contact. Energies count from the surface before the step, with any arriving gas far away. An imaginary wavenumber is from DFT's curvature along a direction that the optimiser's model gave, so its size is a lower limit. Stiff vibrations are the harmonic ones above 1300 cm⁻¹, of the atoms around the reacting bonds alone. Bader's charges are left out where their basins were doubtful, and on a slab with covalent bonds between like atoms, where their signs can mislead. Löwdin's are on another scale, and are too positive by the electrons that their orbitals miss, as their mean shows. A slab's gap and edges are those of the whole thin slab at its k-points, surface states and underside included, so they aren't the material's own. Those points omit Γ, so they can overstate even the slab's gap, and serve only to compare states. Where a molecule has no bound empty level, its LUMO is a state of its box. The dipole is the whole cell's, and is positive where its positive end is on top.", "in_order": [{"state": "the surface before the step", "is": "a minimum", "lengths_Å": {"Si46–Si45": 2.34}, "stiff_vibrations_per_cm": [2143, 2145, 2150], "bonded_neighbours_Å": {"Si45": "Si46 2.34, Si54 2.35, Si48 2.35, Si30 2.35", "Si46": "H64 1.49, Si45 2.34, Si37 2.35, Si43 2.35"}, "loewdin_charges_e": {"Si45": 0.02, "Si46": 0.15, "mean of all atoms": 0.04}, "gap_eV": {"r²SCAN+rVV10": 1.42, "HSE06-D3(BJ)": 1.85}, "band_edges_from_the_vacuum_eV": {"r²SCAN+rVV10": {"highest_filled": -5.04, "lowest_empty": -3.62}, "HSE06-D3(BJ)": {"highest_filled": -5.27, "lowest_empty": -3.43}}, "dipole_e_Å": 0.0}, {"state": "the arriving gas", "is": "a molecule of HF", "lengths_Å": {"F73–H74": 0.92}, "stiff_vibrations_per_cm": [4095], "bonded_neighbours_Å": {"F73": "H74 0.92", "H74": "F73 0.92"}, "loewdin_charges_e": {"F73": -0.46, "H74": 0.53, "mean of all atoms": 0.04}, "homo_lumo_gap_eV": {"r²SCAN+rVV10": 9.73, "HSE06-D3(BJ)": 10.74}}, {"state": "the path's start", "is": "a minimum", "energy_eV": -0.14, "lengths_Å": {"Si46–F73": 3.69, "Si45–H74": 3.71, "F73–H74": 0.93, "Si46–Si45": 2.35}, "stiff_vibrations_per_cm": [2063, 2148, 2174, 3836], "bonded_neighbours_Å": {"Si45": "Si54 2.35, Si46 2.35, Si48 2.35, Si30 2.36", "Si46": "H64 1.49, Si43 2.34, Si37 2.35, Si45 2.35", "F73": "H74 0.93", "H74": "F73 0.93"}, "loewdin_charges_e": {"Si45": 0.02, "Si46": 0.16, "F73": -0.46, "H74": 0.49, "mean of all atoms": 0.04}, "gap_eV": {"r²SCAN+rVV10": 1.42, "HSE06-D3(BJ)": 1.85}, "dipole_e_Å": -0.2}, {"state": "the saddle", "is": "a saddle", "energy_eV": 1.67, "lengths_Å": {"Si46–F73": 1.91, "Si45–H74": 1.77, "F73–H74": 1.16, "Si46–Si45": 2.77}, "angles_deg": {"H74–F73–Si46": 75, "Si45–Si46–F73": 74, "F73–H74–Si45": 163, "Si46–Si45–H74": 45}, "imaginary_wavenumber_per_cm": 883, "stiff_vibrations_per_cm": [1313, 2083, 2146, 2148], "bonded_neighbours_Å": {"Si45": "H74 1.77, Si54 2.34, Si30 2.36, Si48 2.37, Si46 2.77", "Si46": "H64 1.50, F73 1.91, Si37 2.33, Si43 2.36, Si45 2.77", "F73": "H74 1.16, Si46 1.91", "H74": "F73 1.16, Si45 1.77"}, "loewdin_charges_e": {"Si45": -0.09, "Si46": 0.5, "F73": -0.41, "H74": 0.29, "mean of all atoms": 0.04}, "gap_eV": {"r²SCAN+rVV10": 1.4, "HSE06-D3(BJ)": 1.82}, "dipole_e_Å": -0.11}, {"state": "the path's end", "is": "a minimum", "energy_eV": -0.32, "lengths_Å": {"Si46–F73": 1.62, "Si45–H74": 1.49, "F73–H74": 2.32, "Si46–Si45": 3.37}, "stiff_vibrations_per_cm": [2112, 2146, 2162, 2164], "bonded_neighbours_Å": {"Si45": "H74 1.49, Si30 2.31, Si54 2.33, Si48 2.33", "Si46": "H64 1.50, F73 1.62, Si37 2.36, Si43 2.36", "F73": "Si46 1.62", "H74": "Si45 1.49"}, "loewdin_charges_e": {"Si45": 0.17, "Si46": 0.79, "F73": -0.48, "H74": -0.1, "mean of all atoms": 0.04}, "gap_eV": {"r²SCAN+rVV10": 1.48, "HSE06-D3(BJ)": 1.91}, "dipole_e_Å": -0.1}]}, "structures": {"about": "Positions in Å of the reacting groups and the atoms that hold them, with the vacuum along +z. The minima and saddles are r²SCAN+rVV10's. The slab is periodic in its plane, so two bonded atoms may be printed a cell apart.", "the path's start": "Si30 3.85 2.22 11.42; Si37 5.77 5.55 13.78; Si43 1.92 5.55 13.76; Si45 3.84 2.23 13.78; Si46 3.84 4.45 14.54; Si48 5.77 1.10 14.49; Si54 1.92 1.11 14.53; H64 3.81 4.46 16.03; F73 5.77 3.17 17.41; H74 5.77 2.37 16.94", "the saddle": "Si30 3.86 2.26 11.43; Si37 5.79 5.59 13.76; Si43 1.91 5.51 13.75; Si45 3.83 2.24 13.79; Si46 3.88 4.80 14.84; Si48 5.75 1.03 14.49; Si54 1.92 1.11 14.53; H64 3.70 5.73 16.00; F73 4.55 3.66 16.22; H74 4.43 2.97 15.29", "the path's end": "Si30 3.84 2.14 11.31; Si37 5.78 5.64 13.85; Si43 1.92 5.63 13.85; Si45 3.85 2.13 13.62; Si46 3.85 5.15 15.11; Si48 5.76 1.17 14.51; Si54 1.93 1.18 14.51; H64 3.85 6.21 16.16; F73 3.85 3.83 16.05; H74 3.85 3.62 13.74"}, "run_times": ["search for the step's paths with the learned potential PET-MAD and D3(BJ) (74 atoms): 821 s on 16 vCPUs (AMD EPYC).", "starts for a second search with the learned potential PET-MAD and D3(BJ) (74 atoms): 199 s on 8 vCPUs (AMD EPYC).", "searches for saddles and their ends with a learned potential, and not DFT (74 atoms): 28 s on one shared H100.", "single points on a second search's paths with the learned potential PET-MAD and D3(BJ) (74 atoms): 33 s on 4 vCPUs (AMD EPYC).", "r²SCAN+rVV10 relaxation, with the learned potential PET-MAD choosing the steps, 4 runs (72 to 74 atoms): 25 to 63 s each on 16 vCPUs (AMD EPYC, AMD EPYC 9755).", "r²SCAN+rVV10 single point, with a search for lower electronic states, 9 runs (72 to 74 atoms): 58 to 252 s each on 16 vCPUs (AMD EPYC, AMD EPYC 9755, Intel Xeon).", "r²SCAN+rVV10 relaxation of a molecule in the DFT code, with the learned potential PET-MAD choosing the steps (2 atoms): 11 s on 8 vCPUs (AMD EPYC).", "r²SCAN+rVV10 single point of a molecule in the DFT code, with a search for lower electronic states, 2 runs (2 atoms): 13 to 17 s each on 8 vCPUs (AMD EPYC).", "r²SCAN+rVV10 search for saddles and their ends in the DFT code, with the learned potential PET-MAD choosing the steps (74 atoms): 798 s on 16 vCPUs (Intel Xeon).", "rev-vdW-DF2 single point, with a search for lower electronic states, 2 runs (72 to 74 atoms): 31 to 84 s each on 16 vCPUs (AMD EPYC, AMD EPYC 9755).", "RPBE single point, with a search for lower electronic states, 2 runs (72 to 74 atoms): 23 to 41 s each on 16 vCPUs (AMD EPYC, Intel Xeon 6975P-C).", "HSE06-D3(BJ) single point, with a search for lower electronic states (74 atoms): 14 s on one H100.", "ωB97M-V single point, with a search for lower electronic states (74 atoms): 42 s on one H100.", "rev-vdW-DF2 single point of a molecule in the DFT code, with a search for lower electronic states (2 atoms): 9 s on 8 vCPUs (AMD EPYC).", "RPBE single point of a molecule in the DFT code, with a search for lower electronic states (2 atoms): 6 s on 8 vCPUs (AMD EPYC).", "HSE06-D3(BJ) single point of a molecule in the DFT code, with a search for lower electronic states (2 atoms): 12 s on 8 vCPUs (AMD EPYC).", "ωB97M-V single point of a molecule in the DFT code, with a search for lower electronic states (2 atoms): 30 s on 8 vCPUs (AMD EPYC).", "HSE06-D3(BJ) single point, with a search for lower electronic states (72 atoms): 13 s on one H200.", "ωB97M-V single point, with a search for lower electronic states (72 atoms): 43 s on one H200.", "rev-vdW-DF2 single points on 3 structures in the DFT code, with a search for lower electronic states (74 atoms): 198 s on 16 vCPUs (Intel Xeon).", "RPBE single points on 3 structures in the DFT code, with a search for lower electronic states (74 atoms): 166 s on 16 vCPUs (AMD EPYC).", "HSE06-D3(BJ) single points on 3 structures in the DFT code, with a search for lower electronic states (74 atoms): 53 s on one H100.", "ωB97M-V single points on 3 structures in the DFT code, with a search for lower electronic states (74 atoms): 126 s on one H200.", "r²SCAN+rVV10 single points on 3 structures in the DFT code, with a search for lower electronic states (74 atoms): 363 s on 16 vCPUs (AMD EPYC).", "r²SCAN+rVV10 force constants by finite differences in the DFT code, 4 runs (72 to 74 atoms): 410 to 1,066 s each on 16 vCPUs (AMD EPYC, Intel Xeon).", "r²SCAN+rVV10 force constants by finite differences in the DFT code (2 atoms): 25 s on 8 vCPUs (AMD EPYC).", "single points of a molecule or a capped cluster in HSE06-D3(BJ), ωB97M-V, r²SCAN+rVV10, in a triple-zeta basis, in the DFT code, 6 runs (2 to 25 atoms): 3 to 40 s each on 8 vCPUs (AMD EPYC, AMD EPYC 9755).", "CCSD(T) of a molecule or a capped cluster in a triple-zeta basis, with MP2 in a quadruple-zeta one, in the DFT code, 5 runs (23 to 25 atoms): 163 to 398 s each on 16 vCPUs (AMD EPYC, Intel Xeon, Intel Xeon 6975P-C).", "CCSD(T) of a molecule or a capped cluster in a triple-zeta basis, with MP2 in a quadruple-zeta one, in the DFT code (2 atoms): 4 s on 8 vCPUs (AMD EPYC)."]}